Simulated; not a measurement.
{"formula": "FrK5Br6", "space_group": "C2/m", "property": "spin–orbit splittings at the band edges", "method": {"name": "r²SCAN with spin–orbit coupling", "program": "dft", "known_error": "In our tests on 11 semiconductors with no atom heavier than tellurium, r²SCAN's split-off energies were typically 5% under the measured ones (in Carrier and Wei, arXiv:cond-mat/0403409), while its gaps are usually too narrow, and its spin splittings have had only one test against measurement (Sakano et al., arXiv:1205.3005)."}, "notes": ["The bands, and so the gap, were made self-consistent with spin–orbit coupling, with no atom moved.", "The crystal has an inversion, which with time reversal keeps every level twofold, so no band's spins are split.", "The remaining notes are on the crystal's structure and ground state.", "Nearly all the compounds of Fr from which the hull is built are copies of like elements' compounds, so a missing competing phase is likelier than usual.", "The gap of a halide in r²SCAN+rVV10 is typically 25 to 35% too narrow, by our tests.", "With spin–orbit coupling a gap in r²SCAN+rVV10 is usually too narrow, so it needn't be nearer the real one than the gap without."], "caution": "Some of these results are doubtful; see the notes after them.", "structure": {"cell": {"a": 8.218, "b": 14.209, "c": 8.194, "beta": 109.66}, "sites": [["Fr", "2a", 0, 0, 0], ["K", "2d", 0, 0.5, 0.5], ["K", "4g", 0, 0.3321, 0], ["K", "4h", 0, 0.1615, 0.5], ["Br", "4i", 0.2671, 0, 0.739], ["Br", "8j", 0.2347, 0.3226, 0.7386]], "relaxed_in": "r²SCAN+rVV10", "starting_structure": "a guess, made by putting other elements into another crystal's structure, with its cell estimated from like compounds, by learned potentials and a fit to DFT's volumes"}, "values": {"r²SCAN_gap_without_the_coupling_eV": 4.89, "r²SCAN_gap_with_the_coupling_eV": 4.73, "valence_top_at": "Γ", "conduction_bottom_at": "Γ", "valence_spin_splitting_meV": 0, "valence_spin_splitting_coefficient_α_eV_Å": 0, "conduction_spin_splitting_meV": 0, "conduction_spin_splitting_coefficient_α_eV_Å": 0}, "ground_state": {"method": "r²SCAN+rVV10", "program": "dft", "energy_above_hull_meV_per_atom": 27, "magnetic_order": "none"}, "notes_on_the_results": {"notes": ["Without the coupling, the valence edge at Γ has three levels within 58 meV. With it, the second pair of levels there lies 42 meV lower than the first, and the third 309 meV lower. The closest fit to one threefold level has a split-off energy of 285 meV. That doesn't count as a value, since without the coupling another level lies only 222 meV beyond them, and may be among those pairs.", "Without the coupling, the conduction edge isn't a threefold level that lies clear of the other bands, so it gets no split-off energy."]}, "run_times": {"this_property": ["r²SCAN single point, 2 runs (12 atoms): 24 s (3×3×3 k-mesh) and 57 s (100 k-points) on 4 vCPUs (Intel Xeon).", "r²SCAN single point with band energies (12 atoms, 3×3×3 k-mesh, bands at 75 k-points): 18 s on 16 vCPUs (Intel Xeon).", "r²SCAN single point with band energies (12 atoms, 3×3×3 k-mesh, bands at 5 k-points): 26 s on 4 vCPUs (Intel Xeon).", "r²SCAN+SOC single point with band energies (12 atoms, 3×3×3 k-mesh, with a search for the band edges over many further k-points): 3.4 min on 16 vCPUs (Intel Xeon).", "Together these used 67 vCPU-minutes."]}}